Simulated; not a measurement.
{"material": "amorphous In₅₈Ga₁₉W₁₂Zn₁₁ oxide", "family": "amorphous oxide semiconductors", "design": {"base": "In", "second": "Ga", "second_percent": 19, "third": "Zn", "third_percent": 11, "fourth": "W", "fourth_percent": 12}, "nominal_atomic_percent": {"Ga": 7.24, "In": 22.1, "O": 61.9, "W": 4.57, "Zn": 4.19}, "method": "One cell of this glass, which learned potentials quenched from the melt and DFT then relaxed. One cell's values scatter about the glass's. Springs kept the hot anions from pairing. So fast a quench leaves more disorder than a real glass has, and the composition may really crystallise or unmix. VASP then calculated the cells in r²SCAN+rVV10 at one k-point, without spin. A cell counts as relaxed if no force is over 0.15 eV/Å. A learned potential proposes how the ions follow a strain or a field, and directions in which it slides are pinned. That can leave one cell's modulus a fifth too high. The moduli are Voigt's averages, an upper bound. Neighbours are counted within 1.32 times the cation's usual distance to its three nearest anions, and their means are over the cations. The mean bond length averages each kind of bond's median. The formation energy is from the elements' crystals and molecules, whose runs had their own cutoff and k-meshes, with no correction. The electrons' responses are plain r²SCAN's. ε∞ is from our DFT code, by perturbation theory on a 3×3×3 mesh, with the cells as VASP had relaxed them. The ions' part of κ is VASP's, with Born charges from a finite field at one k-point. The spectrum is VASP's, of independent electrons on a 3×3×3 mesh, with the empty bands raised by HSE06's shift. Tauc's line is fitted where α is 30,000 to 200,000 per cm, and no gap is given where it ends well below the cells' lowest transitions. The index is at 633 nm, from our DFT code's ε∞, with that spectrum's dispersion.", "check_against_measurements": {"summary": "Against measurements on dense films and bulk glasses of oxides and oxynitrides, this method's mean error, and its root-mean-square error in a change, were: density 1% low and 5% (45 cases); Young's modulus 18% low and 21% (29 cases); index 1% high and 3% (34 cases); dielectric constant κ 3% low and 37% (76 cases); Tauc gap 13% low and 23% (31 cases, and 1 with no value). Over amorphous materials of all sorts, they were 1% high and 2% for 50 bond lengths, and 1% high and 13% for 53 coordination numbers. No formation energy or thermal conductivity was compared. Those cases had ε∞ from VASP's finite field at one k-point, so the index and κ with our DFT code's ε∞ haven't been compared with measurements.", "properties": {"density": {"bar": "met", "least_change_taken_as_resolved": "12%"}, "Young's modulus": {"bar": "missed, with an error in a change of 21% (23% among films), against a bar of 11% and 64% for predicting no change", "least_change_taken_as_resolved": "26%"}, "refractive index": {"bar": "missed, with an error in a change of 4.1% among films, against a bar of 3.5% and 19% for predicting no change", "least_change_taken_as_resolved": "7%"}, "dielectric constant κ": {"bar": "missed, with an error in a change of 37% (45% among films), against a bar of 15% and 90% for predicting no change", "least_change_taken_as_resolved": "57%"}, "mean bond length": {"bar": "missed, with an error in a change of 2.7% among films, against a bar of 2% and 22% for predicting no change", "least_change_taken_as_resolved": "4%"}, "mean coordination number": {"bar": "missed, with an error in a change of 13% (15% among films), against a bar of 10% and 69% for predicting no change", "least_change_taken_as_resolved": "17%"}}}, "atoms_in_the_cell": {"Ga": 7, "In": 23, "O": 62, "W": 4, "Zn": 5}, "density_g_per_cm3": 6.345, "youngs_modulus_gpa": 90.526, "mean_coordination": 5.179, "mean_bond_length_angstrom": 2.065, "formation_energy_ev_per_atom": -1.864, "static_dielectric_constant": 14.82, "refractive_index": 2.083, "tauc_gap_ev": 2.805, "bulk_modulus_gpa": 96.677, "shear_modulus_gpa": 33.68, "electronic_dielectric_constant": 4.127, "hse06_gap_between_levels_at_gamma_ev": 2.649, "failures": [], "structure_from_the_learned_potential": {"cubic_cell_side_angstrom": 11.092, "positions_angstrom": {"Ga": [[2.583, 4.397, 5.547], [8.664, 4.495, 10.413], [6.493, 5.441, 7.954], [0.907, 5.262, 9.368], [0.39, 3.022, 3.403], [5.462, 8.549, 6.718], [8.925, 9.928, 4.379]], "In": [[4.872, 5.885, 3.474], [8.536, 7.738, 6.775], [7.979, 2.464, 7.859], [6.001, 3.367, 5.597], [3.834, 3.939, 8.586], [5.569, 5.557, 11.045], [6.104, 2.171, 10.515], [5.293, 8.613, 1.178], [3.671, 9.331, 3.96], [2.676, 3.815, 0.789], [5.496, 2.69, 2.586], [0.696, 2.624, 8.116], [8.101, 7.776, 10.35], [9.272, 1.641, 5.025], [9.957, 4.686, 6.309], [8.375, 4.877, 3.193], [7.491, 11.04, 1.781], [0.321, 7.216, 4.267], [0.123, 8.307, 9.529], [3.425, 0.163, 1.289], [10.715, 5.508, 1.146], [3.461, 7.557, 9.322], [0.712, 10.608, 4.426]], "O": [[7.889, 0.342, 3.862], [3.183, 9.072, 1.718], [9.28, 8.02, 8.649], [3.796, 8.034, 7.284], [10.027, 10.812, 5.63], [5.107, 7.96, 3.277], [10.033, 6.715, 5.835], [4.761, 9.043, 10.113], [6.709, 7.212, 0.669], [0.292, 4.582, 7.747], [4.147, 10.74, 8.101], [5.375, 10.519, 2.038], [0.732, 3.767, 1.778], [7.381, 5.699, 9.667], [2.597, 11.052, 3.381], [10.664, 10.326, 9.844], [1.628, 5.954, 5.435], [5.095, 9.84, 5.432], [10.917, 1.316, 3.654], [4.383, 4.724, 5.13], [9.954, 2.454, 6.954], [1.521, 6.833, 8.596], [6.852, 1.854, 1.281], [6.598, 0.943, 8.851], [1.434, 9.35, 7.873], [9.979, 6.315, 2.934], [6.937, 6.133, 3.91], [7.055, 3.394, 3.805], [6.56, 7.012, 6.948], [1.737, 0.924, 8.709], [4.67, 3.637, 10.511], [7.329, 1.685, 6.081], [9.963, 7.681, 0.179], [4.002, 6.921, 0.28], [0.76, 7.793, 2.064], [4.968, 1.768, 4.493], [2.635, 3.293, 7.05], [1.959, 3.146, 4.354], [3.559, 2.2, 1.813], [10.683, 2.063, 9.962], [1.636, 5.799, 0.312], [4.93, 4.62, 1.814], [5.734, 3.676, 7.678], [2.018, 3.785, 9.761], [9.937, 3.757, 4.349], [2.198, 0.359, 5.983], [8.693, 4.665, 1.139], [2.923, 6.457, 2.668], [8.058, 9.125, 2.474], [10.352, 5.155, 10.186], [4.755, 5.852, 8.931], [7.2, 9.925, 10.653], [7.727, 8.907, 5.317], [9.531, 0.414, 1.029], [7.951, 2.958, 9.83], [1.838, 8.696, 4.913], [1.388, 0.494, 0.619], [1.891, 8.376, 10.678], [7.984, 4.554, 7.014], [4.761, 0.465, 10.59], [10.444, 9.106, 3.679], [6.456, 9.468, 8.012]], "W": [[10.862, 0.589, 10.954], [2.443, 10.8, 7.631], [2.305, 7.427, 1.252], [5.877, 10.405, 9.467]], "Zn": [[2.094, 7.46, 6.589], [6.244, 0.284, 5.06], [7.04, 7.999, 3.704], [3.068, 1.593, 4.308], [9.753, 8.28, 1.996]]}}, "structure_relaxed_by_dft": {"cubic_cell_side_angstrom": 11.07, "positions_angstrom": {"Ga": [[2.58, 4.386, 5.528], [8.642, 4.489, 10.388], [6.481, 5.424, 7.937], [0.907, 5.251, 9.345], [0.385, 3.016, 3.384], [5.464, 8.529, 6.679], [8.899, 9.908, 4.355]], "In": [[4.881, 5.874, 3.48], [8.518, 7.745, 6.764], [7.985, 2.437, 7.855], [6.004, 3.353, 5.602], [3.815, 3.942, 8.562], [5.574, 5.538, 11.032], [6.057, 2.166, 10.5], [5.303, 8.612, 1.186], [3.657, 9.31, 3.949], [2.631, 3.757, 0.748], [5.494, 2.678, 2.602], [0.698, 2.612, 8.076], [8.081, 7.778, 10.327], [9.239, 1.642, 5.004], [9.937, 4.694, 6.289], [8.354, 4.857, 3.19], [7.474, 11.023, 1.768], [0.318, 7.203, 4.247], [0.126, 8.288, 9.506], [3.411, 0.171, 1.294], [10.685, 5.523, 1.139], [3.467, 7.546, 9.295], [0.707, 10.592, 4.422]], "O": [[7.872, 0.357, 3.842], [3.177, 9.04, 1.72], [9.264, 8.024, 8.634], [3.787, 8.038, 7.258], [10.0, 10.784, 5.627], [5.107, 7.949, 3.283], [10.019, 6.729, 5.828], [4.76, 9.013, 10.115], [6.706, 7.205, 0.677], [0.298, 4.578, 7.714], [4.162, 10.712, 8.102], [5.354, 10.515, 2.064], [0.713, 3.763, 1.748], [7.364, 5.709, 9.644], [2.579, 11.027, 3.369], [10.646, 10.301, 9.83], [1.617, 5.94, 5.414], [5.059, 9.841, 5.425], [10.893, 1.305, 3.638], [4.386, 4.711, 5.131], [9.941, 2.433, 6.934], [1.534, 6.821, 8.564], [6.83, 1.851, 1.276], [6.586, 0.936, 8.836], [1.42, 9.339, 7.865], [9.942, 6.301, 2.942], [6.937, 6.103, 3.964], [7.082, 3.349, 3.824], [6.551, 6.99, 6.926], [1.753, 0.918, 8.711], [4.619, 3.637, 10.501], [7.313, 1.654, 6.089], [9.945, 7.664, 0.178], [4.002, 6.89, 0.283], [0.76, 7.721, 2.056], [4.957, 1.769, 4.501], [2.627, 3.262, 7.025], [1.962, 3.146, 4.321], [3.554, 2.21, 1.81], [10.628, 2.077, 9.912], [1.633, 5.779, 0.275], [5.039, 4.617, 1.831], [5.708, 3.656, 7.674], [1.994, 3.741, 9.723], [9.929, 3.752, 4.343], [2.19, 0.377, 5.973], [8.67, 4.659, 1.138], [2.938, 6.419, 2.664], [8.035, 9.11, 2.476], [10.322, 5.166, 10.152], [4.742, 5.841, 8.91], [7.182, 9.923, 10.655], [7.685, 8.912, 5.319], [9.504, 0.437, 1.026], [7.893, 2.964, 9.812], [1.825, 8.679, 4.906], [1.384, 0.534, 0.616], [1.898, 8.367, 10.656], [7.966, 4.52, 6.996], [4.724, 0.465, 10.572], [10.433, 9.1, 3.644], [6.459, 9.431, 8.001]], "W": [[10.833, 0.61, 10.919], [2.451, 10.776, 7.616], [2.32, 7.392, 1.238], [5.857, 10.385, 9.438]], "Zn": [[2.074, 7.441, 6.583], [6.232, 0.274, 5.052], [7.04, 7.962, 3.706], [3.062, 1.58, 4.318], [9.739, 8.286, 1.978]]}}, "run_times": ["r²SCAN response to a field in our DFT code, 3 runs (98 to 103 atoms): 30 to 40 s each on one H100."]}